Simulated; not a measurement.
{"material": "amorphous SiO₂/largely crystalline HfO₂ with an oxide layer of 75% Sn and 25% Tm", "family": "dipole layers between amorphous silica and largely crystalline hafnia", "design": {"dopant": "Sn", "codopant": "Tm", "share": 25}, "added_cations_1e14_per_cm2": {"Sn": 5.44, "Tm": 1.81}, "method": "Learned potentials made this structure. NEP89 quenched the two films, and PET-MAD relaxed them, and then, with every mass set to 25 u, melted the middle of the stack at 5000 K, held it at 3200 K for 4.5 ps, cooled it to 1400 K in 9 ps and then to 100 K, and relaxed it. r²SCAN in our DFT code at 500 eV (PAW, Γ point, dipole correction) then relaxed it for up to 12 steps, towards 0.12 eV/Å. Atoms tagged 0 stayed where the potentials put them, and those tagged 2 moved as one body. The undoped stacks' and crystalline oxides' values were calculated beforehand in our DFT code, with the same PAW files. A threshold shift is the vacuum step of a blank, which is the same stack with a layer of HfO₂, less this stack's. The learned potential is poor for open 4f shells, so it melted Lu in place of Tm, and only the DFT relaxation tells the two apart. There Tm is trivalent, with its 4f electrons held in the core, so their levels are left out of the gap.", "check_against_measurements": "This method missed its check: for six elements, differences between mean shifts were 0.32 V off, where 0.25 was allowed and predicting no change gives 0.44. That supports a large change's direction, and not its size. The other quantities are unchecked. No measured shift was compared for Sn. No measured shift was compared for Tm.", "limits": "There is no silicon channel, gate metal or fixed charge, and the layer was put at the interface by hand. The potentials have no explicit long-range electrostatics. PET-MAD's energies favour large dipoles more than r²SCAN's do, so it probably exaggerates differences between layers. The slab's free faces can set its gap. The melt's height is fixed by an assumed volume for each oxide, which the added thickness mostly repeats.", "note": "This is one small glass. Its step scatters from glass to glass by 0.6 to 1.2 V, depending on the layer, so only the mean of many is a prediction. A state's shares are as our DFT code divides it among the atoms, and another division would give other shares.", "caution": "Some of these results are doubtful; see the notes after them.", "zero_of_the_shifts": "The blank only adds HfO₂ to HfO₂, which should shift nothing, yet its vacuum step lies 0.26 ± 0.05 V from that of the stack with no layer, for an unknown cause. So the zero of these shifts is unsure by about that much, and those from the blank were mostly more negative than the measured ones. This layer's mean shift is negative from the blank and positive from the stack with no layer, so the calculation doesn't show which way it moves a threshold.", "threshold_shift_of_all_cells_V": {"mean": -0.07, "standard_error": 0.075, "cells": 117, "mean_from_the_stack_with_no_layer": 0.19}, "r2SCAN": {"vacuum_step_hafnia_less_silica_eV": -0.672, "slab_gap_eV": 2.353, "highest_filled_state_shares": {"O": 0.95, "Si": 0.0, "Hf": 0.05, "Sn": 0.0, "Tm": 0.0}, "lowest_empty_state_shares": {"O": 0.58, "Si": 0.03, "Hf": 0.04, "Sn": 0.34, "Tm": 0.01}, "threshold_shift_V": -0.75, "largest_force_left_eV_per_angstrom": 0.028, "dopants": {"Sn": {"effective_coordination_number": 5.16, "oxygen_bond_angstrom": 2.038, "share_of_its_oxygens_on_Si": 0.33, "share_of_its_oxygens_on_Hf": 0.62}, "Tm": {"effective_coordination_number": 5.49, "oxygen_bond_angstrom": 2.237, "share_of_its_oxygens_on_Si": 0.67, "share_of_its_oxygens_on_Hf": 0.17}}, "Si_O_Si_bridges": 43, "oxygens_on_one_Si": 11, "O_O_bonds": 0}, "structure_from_the_learned_potentials": {"cell_angstrom": [10.5, 10.5, 29.0], "elements": "O O Si O O O O O O Si Si O Si Si Si O O O Si O O O Si O O O Si Si O O Si O O O Si O Si O O Si O O O O O Si O Si O Si Si O O Si Si Si O O O O O Si O O O O Si Si O O O O Hf Hf O Hf O O Hf O Hf O O Hf Hf O Hf O Hf O O O O O O Hf O O O O O Hf O Hf O O Hf Hf O O Hf O O O O O O O O O Hf O O O O Hf O O Hf Hf Hf O O Hf O Hf Hf O O O O O Hf O O O O Sn O O O Sn Sn Tm Sn O Sn O O O O O Tm O O O Sn", "tags": "10000100011111010100010000011110100100011101110110011100100100010010101011121212111122212122221111112211112121212221212212112212111122222222112211111111111111111111111", "positions_angstrom": [[5.188, 4.094, 10.0], [2.27, 1.735, 8.242], [4.449, 5.534, 6.044], [8.019, 7.15, 5.052], [8.524, 3.012, 6.276], [8.506, 3.391, 10.79], [5.318, 6.712, 5.303], [0.569, 9.319, 8.492], [6.514, 10.289, 7.542], [2.812, 0.799, 9.465], [2.332, 7.162, 11.468], [5.659, 8.656, 9.452], [0.818, 3.308, 12.416], [1.51, 0.449, 12.218], [6.81, 8.898, 8.359], [10.155, 4.231, 13.087], [5.598, 1.404, 5.679], [8.319, 9.049, 9.004], [6.651, 0.181, 5.944], [6.735, 7.722, 7.249], [9.37, 0.597, 7.695], [9.271, 4.28, 15.591], [8.494, 4.187, 7.389], [1.124, 5.967, 8.167], [9.398, 8.479, 6.743], [2.342, 7.92, 7.021], [1.857, 1.486, 6.654], [9.818, 3.926, 10.003], [5.883, 9.358, 11.901], [1.195, 7.72, 10.384], [7.771, 2.519, 11.936], [7.057, 4.287, 8.089], [3.988, 1.651, 10.258], [2.818, 5.676, 5.95], [5.484, 4.293, 8.434], [4.55, 3.556, 12.358], [4.62, 2.615, 6.177], [8.17, 0.663, 5.507], [8.886, 5.684, 6.973], [5.364, 8.113, 10.939], [2.213, 3.823, 12.974], [2.97, 0.343, 12.858], [1.88, 10.378, 6.422], [3.74, 8.06, 11.458], [0.614, 3.326, 10.779], [1.01, 6.208, 9.754], [4.791, 5.529, 7.639], [3.662, 4.229, 13.629], [6.052, 6.714, 11.167], [1.972, 9.331, 7.655], [1.638, 6.504, 6.701], [8.468, 1.084, 12.278], [3.818, 5.88, 13.265], [4.904, 2.798, 10.959], [9.27, 1.555, 6.372], [6.573, 7.714, 5.63], [10.072, 5.539, 10.13], [0.367, 1.914, 6.095], [4.869, 4.063, 5.444], [7.705, 3.506, 13.265], [4.868, 2.918, 7.778], [9.285, 6.987, 6.09], [3.149, 9.836, 8.647], [3.973, 0.038, 15.612], [9.59, 3.572, 8.417], [6.321, 9.27, 5.157], [8.862, 4.47, 14.042], [9.541, 9.507, 7.999], [1.684, 0.509, 10.592], [3.066, 2.214, 5.857], [2.326, 5.701, 10.665], [0.346, 6.641, 5.699], [4.545, 4.151, 19.91], [10.318, 1.784, 18.495], [0.124, 0.84, 20.181], [3.123, 0.745, 22.411], [6.426, 0.475, 20.333], [8.373, 9.837, 21.932], [4.782, 9.758, 19.828], [6.622, 7.432, 23.946], [0.222, 8.459, 14.129], [7.847, 8.407, 18.757], [10.074, 5.388, 20.349], [6.999, 1.536, 18.715], [10.123, 5.993, 22.422], [3.119, 4.619, 23.896], [8.376, 3.328, 23.519], [1.365, 6.085, 18.143], [4.874, 8.58, 23.516], [5.112, 7.894, 18.857], [1.374, 7.109, 22.13], [4.872, 1.864, 22.126], [4.873, 7.111, 22.128], [3.121, 9.869, 23.879], [2.637, 8.946, 17.777], [6.798, 6.856, 18.482], [6.05, 0.25, 14.101], [0.171, 9.61, 15.771], [2.369, 8.635, 14.709], [8.483, 5.506, 18.184], [10.121, 7.431, 23.945], [3.123, 5.992, 22.422], [0.108, 8.87, 18.736], [1.373, 4.693, 19.692], [6.264, 3.249, 19.494], [8.671, 2.6, 19.416], [6.622, 5.995, 22.419], [2.147, 10.053, 16.32], [10.127, 2.178, 23.939], [9.056, 7.374, 16.358], [8.373, 8.583, 23.517], [2.841, 3.285, 19.631], [8.378, 4.587, 21.939], [1.377, 1.863, 22.12], [1.368, 9.835, 21.932], [5.465, 0.099, 18.11], [6.625, 9.875, 23.888], [3.251, 0.499, 20.21], [4.878, 9.836, 21.933], [10.128, 4.621, 23.897], [1.562, 9.864, 19.672], [3.123, 2.175, 23.946], [6.679, 5.774, 20.217], [6.452, 6.315, 16.498], [4.869, 4.585, 21.94], [4.872, 3.328, 23.521], [2.976, 8.432, 20.118], [6.624, 4.622, 23.89], [9.158, 9.158, 17.488], [3.22, 7.136, 18.54], [8.303, 4.469, 19.881], [3.117, 5.795, 20.217], [8.372, 7.112, 22.128], [10.125, 0.744, 22.413], [6.623, 2.181, 23.942], [1.373, 8.579, 23.517], [6.623, 0.746, 22.414], [3.126, 7.429, 23.948], [10.122, 9.873, 23.887], [8.374, 1.863, 22.126], [5.252, 4.222, 14.538], [6.519, 2.059, 16.806], [1.376, 3.328, 23.518], [1.373, 4.584, 21.937], [1.542, 7.128, 12.901], [3.645, 6.83, 16.371], [0.712, 1.75, 12.801], [7.437, 7.524, 15.145], [0.276, 3.762, 18.165], [7.272, 9.319, 16.144], [8.628, 8.656, 13.709], [4.785, 5.162, 16.219], [10.139, 5.57, 16.921], [6.056, 5.653, 12.93], [5.894, 0.328, 16.139], [8.787, 0.652, 17.79], [7.454, 10.051, 12.925], [0.559, 9.72, 12.703], [6.322, 2.102, 11.351], [8.06, 5.908, 13.891], [0.596, 6.535, 15.279], [1.418, 0.767, 17.785], [4.253, 9.476, 13.632], [4.643, 5.24, 18.192], [5.82, 7.578, 14.006], [2.962, 4.52, 15.223], [2.49, 6.538, 14.737]]}, "structure_after_r2SCAN": {"cell_angstrom": [10.5, 10.5, 29.0], "elements": "O O Si O O O O O O Si Si O Si Si Si O O O Si O O O Si O O O Si Si O O Si O O O Si O Si O O Si O O O O O Si O Si O Si Si O O Si Si Si O O O O O Si O O O O Si Si O O O O Hf Hf O Hf O O Hf O Hf O O Hf Hf O Hf O Hf O O O O O O Hf O O O O O Hf O Hf O O Hf Hf O O Hf O O O O O O O O O Hf O O O O Hf O O Hf Hf Hf O O Hf O Hf Hf O O O O O Hf O O O O Sn O O O Sn Sn Tm Sn O Sn O O O O O Tm O O O Sn", "tags": "10000100011111010100010000011110100100011101110110011100100100010010101011121212111122212122221111112211112121212221212212112212111122222222112211111111111111111111111", "positions_angstrom": [[5.231, 4.027, 10.002], [2.27, 1.735, 8.242], [4.449, 5.534, 6.044], [8.019, 7.15, 5.052], [8.524, 3.012, 6.276], [8.592, 3.235, 10.778], [5.318, 6.712, 5.303], [0.569, 9.319, 8.492], [6.514, 10.289, 7.542], [2.807, 0.77, 9.451], [2.412, 7.008, 11.423], [5.631, 8.604, 9.402], [0.898, 3.103, 12.35], [1.541, 0.258, 12.197], [6.81, 8.898, 8.359], [10.256, 4.055, 13.005], [5.598, 1.404, 5.679], [8.316, 9.049, 9.003], [6.651, 0.181, 5.944], [6.735, 7.722, 7.249], [9.37, 0.597, 7.695], [9.38, 4.0, 15.499], [8.494, 4.187, 7.389], [1.124, 5.967, 8.167], [9.398, 8.479, 6.743], [2.342, 7.92, 7.021], [1.857, 1.486, 6.654], [9.882, 3.822, 10.004], [5.983, 9.166, 11.839], [1.261, 7.622, 10.385], [7.868, 2.252, 11.84], [7.057, 4.287, 8.089], [4.031, 1.556, 10.199], [2.818, 5.676, 5.95], [5.484, 4.293, 8.434], [4.662, 3.316, 12.308], [4.62, 2.615, 6.177], [8.17, 0.663, 5.507], [8.886, 5.684, 6.973], [5.422, 7.967, 10.864], [2.322, 3.553, 12.887], [3.011, 0.141, 12.816], [1.88, 10.378, 6.422], [3.819, 7.894, 11.432], [0.693, 3.17, 10.711], [1.044, 6.12, 9.755], [4.791, 5.529, 7.639], [3.765, 3.972, 13.558], [6.119, 6.565, 11.017], [1.972, 9.331, 7.655], [1.638, 6.504, 6.701], [8.533, 0.778, 12.045], [3.897, 5.624, 13.167], [4.997, 2.655, 10.876], [9.27, 1.555, 6.372], [6.573, 7.714, 5.63], [10.134, 5.431, 10.183], [0.367, 1.914, 6.095], [4.869, 4.063, 5.444], [7.86, 3.109, 13.245], [4.868, 2.918, 7.778], [9.285, 6.987, 6.09], [3.149, 9.836, 8.647], [4.108, -0.212, 15.506], [9.59, 3.572, 8.417], [6.321, 9.27, 5.157], [8.944, 4.174, 13.96], [9.541, 9.507, 7.999], [1.699, 0.432, 10.577], [3.066, 2.214, 5.857], [2.395, 5.579, 10.578], [0.346, 6.641, 5.699], [4.68, 3.823, 19.79], [10.439, 1.467, 18.358], [0.233, 0.521, 20.041], [3.248, 0.407, 22.274], [6.558, 0.149, 20.191], [8.497, 9.499, 21.795], [4.913, 9.443, 19.696], [6.746, 7.094, 23.808], [0.313, 8.165, 14.059], [7.984, 8.077, 18.6], [10.208, 5.053, 20.205], [7.139, 1.229, 18.596], [10.247, 5.654, 22.285], [3.243, 4.28, 23.759], [8.501, 2.99, 23.381], [1.511, 5.776, 18.016], [4.999, 8.242, 23.379], [5.246, 7.581, 18.755], [1.499, 6.771, 21.993], [4.996, 1.525, 21.988], [4.998, 6.773, 21.99], [3.245, 9.531, 23.742], [2.788, 8.652, 17.659], [6.92, 6.538, 18.364], [6.206, 0.035, 14.003], [0.309, 9.32, 15.675], [2.518, 8.363, 14.623], [8.623, 5.21, 18.053], [10.246, 7.093, 23.808], [3.248, 5.654, 22.285], [0.255, 8.539, 18.579], [1.515, 4.368, 19.56], [6.399, 2.93, 19.369], [8.811, 2.299, 19.27], [6.747, 5.657, 22.282], [2.29, 9.774, 16.227], [10.251, 1.84, 23.802], [9.205, 7.089, 16.164], [8.498, 8.244, 23.38], [2.981, 2.966, 19.495], [8.502, 4.249, 21.802], [1.502, 1.524, 21.983], [1.493, 9.496, 21.795], [5.603, -0.219, 17.978], [6.75, 9.536, 23.751], [3.371, 0.169, 20.061], [5.003, 9.497, 21.796], [10.252, 4.283, 23.759], [1.68, 9.546, 19.558], [3.248, 1.837, 23.808], [6.802, 5.446, 20.085], [6.583, 6.03, 16.38], [4.993, 4.247, 21.802], [4.997, 2.99, 23.383], [3.081, 8.1, 19.993], [6.748, 4.283, 23.753], [9.3, 8.843, 17.353], [3.351, 6.83, 18.429], [8.43, 4.156, 19.752], [3.25, 5.468, 20.081], [8.496, 6.773, 21.991], [10.249, 0.405, 22.275], [6.747, 1.843, 23.804], [1.498, 8.24, 23.379], [6.747, 0.408, 22.276], [3.25, 7.091, 23.811], [10.247, 9.534, 23.75], [8.499, 1.524, 21.988], [5.389, 3.992, 14.423], [6.633, 1.78, 16.702], [1.5, 2.989, 23.381], [1.498, 4.245, 21.8], [1.63, 6.885, 12.843], [3.817, 6.538, 16.266], [0.719, 1.555, 12.764], [7.532, 7.226, 15.02], [0.431, 3.45, 18.006], [7.4, 9.032, 15.988], [8.736, 8.355, 13.576], [4.933, 4.854, 16.122], [10.28, 5.264, 16.813], [6.116, 5.429, 12.762], [6.032, 0.047, 16.033], [8.918, 0.33, 17.658], [7.587, 9.782, 12.844], [0.636, 9.494, 12.671], [6.42, 1.942, 11.188], [8.11, 5.586, 13.771], [0.756, 6.219, 15.206], [1.543, 0.473, 17.66], [4.35, 9.278, 13.541], [4.8, 4.931, 18.08], [5.921, 7.318, 13.871], [3.1, 4.233, 15.141], [2.635, 6.287, 14.664]]}, "notes_on_the_results": {"known_limit": "Where our DFT code holds a lanthanide's 4f shell in the core, it uses pslibrary's PAW files with an added f projector. That projector was set by agreement with VASP, so a repeat in VASP isn't wholly independent. "}, "run_times": ["melt and quench of 2 cells with the learned potential PET-MAD, 64 runs (167 atoms): 2,134 to 5,450 s each on 4 vCPUs (AMD EPYC, Intel Xeon).", "r²SCAN relaxation in our DFT code, 127 runs (167 atoms): 148 to 1,973 s each on 16 vCPUs (AMD EPYC, Intel Xeon).", "HSE06 single point in our DFT code, 4 runs (167 atoms): 492 to 807 s each on 16 vCPUs (AMD EPYC)."]}